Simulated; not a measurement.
{"formula": "C20H20Cl2N2O4", "space_group": "P-1", "property": "refractive index and optical absorption", "method": {"name": "r²SCAN+rVV10 by independent particles, moved to HSE06's gap, without excitons, local fields, phonons or spin–orbit coupling", "program": "dft", "known_error": "In our tests on three crystals of molecules or rare-gas atoms the refractive index was 6 to 9% too high, partly because their relaxed cells are denser than the measured ones."}, "notes": ["Local fields, which are strong in a molecule or a molecular ion, would lower the index most along its bonds, and can halve the birefringence, though they hardly changed a carbonate's.", "The onsets rest on HSE06's gap, which is too narrow in such crystals, and leave out excitons, which lower a real edge and so take back much of that error, or reverse it. In our two tests, that gap lay 0.3 and 0.4 eV above the measured edge of absorption.", "Coordinates of k are in the reciprocal axes of the conventional cell."], "caution": "The crystal's structure or ground state is in some doubt; see the notes after the results.", "structure": {"cell": {"a": 7.494, "b": 8.156, "c": 8.354, "alpha": 66.09, "beta": 80.16, "gamma": 87.01}, "sites": [["C", "2i", 0.0193, 0.2424, 0.0099], ["C", "2i", 0.0764, 0.2613, 0.8228], ["C", "2i", 0.0741, 0.7999, 0.6405], ["C", "2i", 0.1455, 0.2736, 0.1004], ["C", "2i", 0.1563, 0.8089, 0.8995], ["C", "2i", 0.2047, 0.8305, 0.7233], ["C", "2i", 0.3357, 0.3319, 0.0176], ["C", "2i", 0.3788, 0.5411, 0.3701], ["C", "2i", 0.4237, 0.3463, 0.4861], ["C", "2i", 0.4555, 0.6812, 0.396], ["H", "2i", 0.0335, 0.7795, 0.2236], ["H", "2i", 0.0979, 0.8151, 0.5037], ["H", "2i", 0.1132, 0.4007, 0.7339], ["H", "2i", 0.1956, 0.1813, 0.8113], ["H", "2i", 0.194, 0.2682, 0.338], ["H", "2i", 0.2557, 0.8315, 0.9691], ["H", "2i", 0.3381, 0.4634, 0.907], ["H", "2i", 0.3396, 0.8748, 0.6503], ["H", "2i", 0.4021, 0.2398, 0.9619], ["H", "2i", 0.4121, 0.3418, 0.1129], ["O", "2i", 0.2797, 0.561, 0.2597], ["O", "2i", 0.347, 0.2246, 0.4664], ["N", "2i", 0.0942, 0.2503, 0.2703], ["Cl", "2i", 0.4093, 0.9015, 0.2602]], "relaxed_in": "r²SCAN+rVV10", "starting_structure": "a measured one from the Crystallography Open Database"}, "values": {"refractive_index_at_long_wavelengths": 1.81, "electronic_permittivity": 3.28, "refractive_index_at_589_nm": 1.89, "refractive_index_at_589_nm_by_polarisation": {"at 32° from b": 1.68, "at 51° from c": 1.81, "at 40° from c": 2.14}, "birefringence_at_long_wavelengths": 0.35, "birefringence_at_589_nm": 0.453, "abbe_number": null, "onset_of_direct_absorption_at_1_per_μm_eV": 3.25, "onset_above_band_gap_eV": 0.6, "onset_of_direct_absorption_at_10_per_μm_eV": 3.56, "direct_absorption_at_589_nm_per_μm": 0, "efficiency_of_an_ideal_solar_cell_0.5_μm_thick_by_direct_absorption_percent": 2.8}, "ground_state": {"method": "r²SCAN+rVV10", "program": "dft", "energy_above_hull_meV_per_atom": 246, "magnetic_order": "none"}, "notes_on_the_results": {"notes": ["Every transition is moved up by 0.79 eV, which makes the least direct gap 2.66 eV, as in HSE06. That is also its band gap, to within 0.02 eV.", "The transition across r²SCAN+rVV10's least direct gap, at the zone-boundary point k = (0.5, −0.5, 0), is forbidden or nearly so: its Kane energy 2|p|²/m is under 0.01 eV. The first transition at that point whose mean Kane energy is 1 eV or more lies 1.01 eV higher.", "Direct absorption that is under 1 per μm, but can still matter in a thick piece, begins at the least direct gap of 2.66 eV.", "Some polarisation reaches 1 per μm at 3.22 eV, and each has done so by 3.87 eV. But they don't all reach it at once until 4.30 eV.", "Up to 10 eV, the mean ε₂, smoothed by 0.1 eV, has 7 peaks, of which the lowest in energy and the most prominent are 5.3 at 3.6 eV, 3.1 at 5.5 eV, 5.3 at 6.1 eV and 2.6 at 7.0 eV.", "The mean index rises by 0.0743 from 656 to 486 nm, for an Abbe number of 11.9, which doesn't count, since the crystal absorbs at or near those wavelengths.", "Sunlight (AM1.5G) offers 4.5 mA/cm² above the band gap of 2.65 eV, of which a film 500 nm thick on a mirror, with no reflection at its front, absorbs 1.3. With only the radiative loss of a perfect absorber with that gap, a film's efficiency would be 2.8%.", "The remaining notes are on the crystal's structure and ground state.", "In our tests on crystals of molecules, so narrow a gap in r²SCAN+rVV10 was typically 25 to 40% narrower than HSE06's, which may itself be too narrow."]}, "run_times": {"this_property": ["HSE06 single point with band energies (48 atoms, 3×3×3 k-mesh, bands at 9 k-points): 27 s on 32 vCPUs (Intel Xeon).", "r²SCAN+rVV10 single point with independent-particle optics (48 atoms, 36 k-points, 18-point k-mesh for the optics, 188 bands, k·p interpolation between the k-points): 17 s on 16 vCPUs (AMD EPYC).", "r²SCAN+rVV10 single point with independent-particle optics (48 atoms, 36 k-points, 1 k-point for the optics, 62 empty bands): 16 s on 16 vCPUs (AMD EPYC).", "Together these used 23 vCPU-minutes."]}}